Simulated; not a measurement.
{"material": "PbI₂ on SbI₃", "family": "stacked monolayers of unlike semiconductors", "design": {"first": "SbI3", "second": "PbI2"}, "what": "The band offsets of one monolayer on another. The barrier for an electron is the second sheet's conduction edge less the first's, and for a hole the first's valence edge less the second's. Where a sheet's two faces are of different elements, the one named last faces the other sheet. A polar sheet's free structure may be given either way up. No sheet's stability was tested. Structures are Cartesian, in Å.", "method": "The programs are VASP 6.6.1 (our patched build r9) and our DFT code, both without spin polarisation. Each free sheet is relaxed in r²SCAN+rVV10 in VASP, within its structure type, after a rough relaxation in PBEsol. Its band edges against the vacuum are from HSE06 in VASP, plus a shift by spin–orbit coupling. Its r²SCAN edges, which are given for comparison, are also VASP's, without the coupling. For SbI₃, the spin–orbit shift is from r²SCAN in VASP. For PbI₂, the spin–orbit shift is the difference between HSE06's bands with and without the coupling, in our DFT code. That sheet's bands are then interpolated onto a finer k-mesh, with the help of r²SCAN's bands with the coupling, also from our DFT code. A slightly strained common cell gives the spacing, the binding and the dipole that joining makes, which is added to the offsets. The stack is relaxed in r²SCAN+rVV10 in VASP, with no dipole correction, and then in our DFT code, with a dipole correction, to forces of 0.03 eV/Å. Its binding and dipole are from single points in r²SCAN+rVV10 in our DFT code, with a dipole correction and without spin–orbit coupling. The common cell stands for a twisted or incommensurate stack, on which the spacing and binding depend. The sheets' mixing of states and screening of each other are left out, as are excitons, and an alloy is one ordered cell. The check against measurements used only VASP, with spin–orbit shifts from r²SCAN, so the steps in our DFT code are untested against measurement.", "check_against_measurements": {"summary": "No barrier for electrons was scored against a measurement in this family. Five between dichalcogenides of Mo, W or Pt were missed by 0.07 eV on average (Baranowski 2017, Li 2021, Catanzaro 2023, Zhao 2024, Zhang 2025). The one that was found for another sheet, from MoS₂ into BN, is converted from two measurements for holes that disagree (Xing 2020, Huberich 2026), and the calculation is 1.3 eV under their mean. The barrier for holes failed its check, mostly through doubtful measurements that it missed by up to 2.8 eV, as from WSe₂ into SnS₂ (Zribi 2019). It was 0.4 to 0.5 eV too small into BN from three dichalcogenides (Ulstrup 2019, Sushko 2020, Magorrian 2022), and 0.4 too large from MoSe₂ into PbI₂ (Xiao 2020). From WS₂ into GaS it is 0.97 eV, against 0.58 for stoichiometric GaS and 0.92 for a sulphur-poor film (Lu 2021). The least change below is a guess from those misses. No binding energy was checked.", "properties": {"barrier for electrons": {"bar": "unchecked", "least_change_taken_as_resolved": "0.6 eV"}}, "failed": {"barrier for holes": "an error in a change of 1.12 eV, against a bar of 0.35 and 1.07 for predicting no change, mostly through three doubtful measurements among nine"}}, "caution": "Some of these results are doubtful; see the notes after them.", "first": {"name": "SbI3", "formula": "SbI3", "structure_type": "a honeycomb of octahedra, like BiI₃", "edges_against_the_facing_vacuum_eV": {"r2SCAN": {"valence": -6.303, "conduction": -3.848}, "HSE06": {"valence": -6.57, "conduction": -3.783}, "HSE06_with_spin_orbit_shift": {"valence": -6.431, "conduction": -4.015}}, "edges_in_this_cell's_zone": ["0.33 Å⁻¹ from Γ", "Γ"], "gap_eV": 2.416, "least_direct_gap_eV": 2.592, "vacuum_rise_from_far_to_facing_side_eV": 0.0, "before_relaxing": {"symbols": ["I", "I", "I", "Sb", "I", "I", "Sb", "I"], "cell": [[7.034205, 0.0, 0.0], [-3.517102, 6.0918, 0.0], [0.0, 0.0, 17.204883]], "positions": [[1.172367, 2.0306, 7.0], [2.344735, 0.0, 10.204883], [4.68947, -0.0, 7.0], [0.0, 4.0612, 8.602441], [2.344735, 4.0612, 10.204883], [-2.344735, 4.0612, 7.0], [3.517102, 2.0306, 8.602441], [-1.172367, 2.0306, 10.204883]]}, "relaxed": {"symbols": ["I", "I", "I", "Sb", "I", "I", "Sb", "I"], "cell": [[7.439989, 0.0, 0.0], [-3.719994, 6.443219, 0.0], [0.0, 0.0, 17.555142]], "positions": [[1.267696, 2.195714, 7.0], [2.535392, 0.0, 10.555142], [4.904597, 0.0, 7.0], [0.0, 4.295479, 8.777571], [2.452298, 4.247505, 10.555142], [-2.452298, 4.247505, 7.0], [3.719994, 2.14774, 8.777571], [-1.267696, 2.195714, 10.555142]]}}, "second": {"name": "PbI2", "formula": "PbI2", "structure_type": "octahedra, like CdI₂", "edges_against_the_facing_vacuum_eV": {"r2SCAN": {"valence": -6.648, "conduction": -3.652}, "HSE06": {"valence": -6.923, "conduction": -3.611}, "HSE06_with_spin_orbit_shift": {"valence": -6.747, "conduction": -4.297}}, "edges_in_this_cell's_zone": ["0.29 Å⁻¹ from Γ", "Γ"], "gap_eV": 2.45, "least_direct_gap_eV": 2.702, "vacuum_rise_from_far_to_facing_side_eV": 0.0, "before_relaxing": {"symbols": ["I", "Pb", "I"], "cell": [[4.4902, 0.0, 0.0], [-2.2451, 3.888627, 0.0], [0.0, 0.0, 17.543427]], "positions": [[0.0, 2.592418, 7.0], [0.0, 0.0, 8.771713], [2.2451, 1.296209, 10.543427]]}, "relaxed": {"symbols": ["I", "Pb", "I"], "cell": [[4.564774, 0.0, 0.0], [-2.282387, 3.95321, 0.0], [0.0, 0.0, 17.767776]], "positions": [[-0.0, 2.635473, 7.0], [-0.0, 0.0, 8.883888], [2.282387, 1.317737, 10.767776]]}}, "alignment": "type II, with electrons in PbI₂ and holes in SbI₃, 2.12 eV apart", "barriers_from_first_into_second_eV": {"electron": -0.295, "hole": 0.329}, "stack": {"principal_strains": [[0.0054, 0.0054], [-0.0053, -0.0053]], "spacing_A": 3.656, "rigid_binding_meV_per_A2": 9.21, "rise_of_second_sheet_by_the_dipole_eV": -0.014, "before_relaxing": {"symbols": ["I", "I", "I", "Sb", "I", "I", "Sb", "I", "I", "I", "I", "Sb", "I", "I", "Sb", "I", "I", "I", "I", "Sb", "I", "I", "Sb", "I", "I", "I", "I", "Sb", "I", "I", "Sb", "I", "I", "I", "I", "Sb", "I", "I", "Sb", "I", "I", "I", "I", "Sb", "I", "I", "Sb", "I", "I", "I", "I", "Sb", "I", "I", "Sb", "I", "I", "Pb", "I", "I", "Pb", "I", "I", "Pb", "I", "I", "Pb", "I", "I", "Pb", "I", "I", "Pb", "I", "I", "Pb", "I", "I", "Pb", "I", "I", "Pb", "I", "I", "Pb", "I", "I", "Pb", "I", "I", "Pb", "I", "I", "Pb", "I", "I", "Pb", "I", "I", "Pb", "I", "I", "Pb", "I", "I", "Pb", "I", "I", "Pb", "I", "I", "Pb", "I"], "cell": [[19.79116, 0.0, 0.0], [9.89558, 17.139648, 0.0], [0.0, 0.0, 24.994918]], "positions": [[17.445596, 12.187913, 7.0], [15.036877, 13.022318, 10.555142], [13.236209, 11.462894, 7.0], [19.79116, 11.426432, 8.777571], [17.895763, 9.848778, 10.555142], [21.623405, 13.07701, 7.0], [15.550198, 10.610258, 8.777571], [19.372571, 13.856722, 10.555142], [24.513867, 9.739392, 7.0], [22.105149, 10.573797, 10.555142], [20.304481, 9.014373, 7.0], [7.068272, 8.977911, 8.777571], [5.172874, 7.400257, 10.555142], [8.900516, 10.628489, 7.0], [22.61847, 8.161737, 8.777571], [6.649682, 11.408201, 10.555142], [11.790979, 7.290871, 7.0], [9.38226, 8.125275, 10.555142], [7.581592, 6.565851, 7.0], [14.136543, 6.52939, 8.777571], [12.241146, 4.951736, 10.555142], [15.968787, 8.179968, 7.0], [9.895581, 5.713216, 8.777571], [13.717953, 8.95968, 10.555142], [18.85925, 4.84235, 7.0], [16.450531, 5.676754, 10.555142], [14.649864, 4.11733, 7.0], [21.204815, 4.080869, 8.777571], [19.309417, 2.503215, 10.555142], [23.037059, 5.731447, 7.0], [16.963852, 3.264695, 8.777571], [20.786225, 6.511159, 10.555142], [6.136361, 2.393828, 7.0], [3.727642, 3.228233, 10.555142], [1.926975, 1.668809, 7.0], [8.481926, 1.632348, 8.777571], [6.586528, 0.054693, 10.555142], [10.31417, 3.282926, 7.0], [4.240964, 0.816174, 8.777571], [8.063336, 4.062638, 10.555142], [23.100213, 17.084955, 7.0], [10.795914, 0.779712, 10.555142], [18.890827, 16.359936, 7.0], [25.445778, 16.323475, 8.777571], [23.55038, 14.74582, 10.555142], [17.382442, 0.834405, 7.0], [21.204816, 15.507301, 8.777571], [15.131608, 1.614116, 10.555142], [10.377324, 14.636434, 7.0], [27.759766, 15.470839, 10.555142], [25.959098, 13.911415, 7.0], [12.722889, 13.874954, 8.777571], [10.827491, 12.297299, 10.555142], [14.555133, 15.525532, 7.0], [8.481927, 13.05878, 8.777571], [12.304299, 16.305243, 10.555142], [24.267721, 13.400606, 17.994918], [25.830181, 15.505475, 16.11103], [23.22608, 15.80617, 14.227142], [23.746901, 8.890172, 17.994918], [25.309361, 10.995041, 16.11103], [22.70526, 11.295736, 14.227142], [20.101161, 11.596432, 17.994918], [21.663621, 13.701301, 16.11103], [19.05952, 14.001996, 14.227142], [19.580341, 7.085999, 17.994918], [21.1428, 9.190867, 16.11103], [18.5387, 9.491563, 14.227142], [19.059521, 2.575565, 17.994918], [20.62198, 4.680434, 16.11103], [18.01788, 4.981129, 14.227142], [16.455421, 14.302692, 17.994918], [18.01788, 16.407561, 16.11103], [15.41378, 16.708257, 14.227142], [15.934601, 9.792259, 17.994918], [17.49706, 11.897128, 16.11103], [14.89296, 12.197823, 14.227142], [15.413781, 5.281825, 17.994918], [16.97624, 7.386694, 16.11103], [14.37214, 7.687389, 14.227142], [14.89296, 0.771391, 17.994918], [16.45542, 2.87626, 16.11103], [13.85132, 3.176956, 14.227142], [12.288861, 12.498519, 17.994918], [13.85132, 14.603388, 16.11103], [11.24722, 14.904083, 14.227142], [11.76804, 7.988085, 17.994918], [13.3305, 10.092954, 16.11103], [10.7264, 10.393649, 14.227142], [11.24722, 3.477652, 17.994918], [12.80968, 5.58252, 16.11103], [10.20558, 5.883216, 14.227142], [20.621981, 16.106866, 17.994918], [12.28886, 1.072087, 16.11103], [9.68476, 1.372782, 14.227142], [8.1223, 10.694346, 17.994918], [9.68476, 12.799214, 16.11103], [26.87182, 13.09991, 14.227142], [7.60148, 6.183912, 17.994918], [9.16394, 8.288781, 16.11103], [6.55984, 8.589476, 14.227142], [7.08066, 1.673478, 17.994918], [8.64312, 3.778347, 16.11103], [6.03902, 4.079042, 14.227142], [3.43492, 4.379738, 17.994918], [4.99738, 6.484607, 16.11103], [22.18444, 6.785302, 14.227142], [12.809681, 17.008953, 17.994918], [4.47656, 1.974173, 16.11103], [1.87246, 2.274869, 14.227142], [28.434281, 15.204779, 17.994918], [0.31, 0.17, 16.11103], [17.49706, 0.470695, 14.227142]]}, "relaxed": {"symbols": ["I", "I", "I", "Sb", "I", "I", "Sb", "I", "I", "I", "I", "Sb", "I", "I", "Sb", "I", "I", "I", "I", "Sb", "I", "I", "Sb", "I", "I", "I", "I", "Sb", "I", "I", "Sb", "I", "I", "I", "I", "Sb", "I", "I", "Sb", "I", "I", "I", "I", "Sb", "I", "I", "Sb", "I", "I", "I", "I", "Sb", "I", "I", "Sb", "I", "I", "Pb", "I", "I", "Pb", "I", "I", "Pb", "I", "I", "Pb", "I", "I", "Pb", "I", "I", "Pb", "I", "I", "Pb", "I", "I", "Pb", "I", "I", "Pb", "I", "I", "Pb", "I", "I", "Pb", "I", "I", "Pb", "I", "I", "Pb", "I", "I", "Pb", "I", "I", "Pb", "I", "I", "Pb", "I", "I", "Pb", "I", "I", "Pb", "I", "I", "Pb", "I"], "cell": [[19.79116, 0.0, 0.0], [9.89558, 17.139648, 0.0], [0.0, 0.0, 25.12608]], "positions": [[17.432232, 12.147414, 6.852511], [15.130324, 13.100308, 10.450755], [13.165233, 11.565472, 7.000105], [19.774138, 11.4049, 8.619934], [17.85715, 9.878534, 10.430394], [21.619931, 13.039604, 6.876386], [15.532376, 10.643558, 8.69674], [19.360886, 13.826568, 10.388951], [24.526634, 9.683688, 7.09744], [22.004682, 10.554423, 10.499589], [20.325326, 8.951046, 6.93196], [7.045922, 8.941473, 8.940957], [5.062747, 7.39797, 10.667753], [8.904112, 10.569588, 7.186913], [22.578845, 8.132552, 8.802284], [6.649088, 11.359783, 10.69082], [11.748707, 7.314915, 7.144812], [9.30678, 8.089576, 10.758953], [7.570886, 6.502237, 7.198604], [14.122674, 6.562497, 8.881261], [12.282655, 5.03683, 10.723438], [15.904026, 8.173089, 7.003994], [9.909134, 5.711932, 8.939096], [13.71564, 9.085062, 10.544272], [18.829998, 4.783738, 7.149095], [16.395697, 5.713038, 10.681234], [14.639396, 4.113612, 7.173677], [21.187887, 4.067056, 8.913085], [19.287898, 2.526373, 10.74151], [23.000598, 5.65595, 7.089448], [16.945731, 3.250325, 8.956054], [20.678989, 6.530176, 10.571935], [6.213778, 2.431303, 7.102034], [3.773469, 3.267415, 10.642203], [1.939266, 1.647695, 7.149932], [8.555906, 1.624434, 8.82958], [6.688731, 0.041188, 10.572426], [10.403008, 3.34409, 7.132141], [4.284257, 0.851484, 8.869096], [8.185735, 3.965864, 10.726073], [23.208579, 17.062189, 7.018344], [10.897172, 0.660952, 10.541717], [18.958896, 16.422584, 6.960097], [25.469503, 16.279719, 8.873855], [23.547246, 14.582164, 10.475364], [17.423612, 0.854434, 7.180989], [21.246175, 15.46478, 8.696273], [15.116897, 1.535193, 10.688498], [10.314556, 14.663624, 7.141873], [27.746407, 15.416581, 10.703738], [26.025408, 13.889093, 7.096002], [12.737167, 13.925143, 8.827162], [10.889407, 12.353495, 10.666996], [14.521609, 15.596398, 7.038425], [8.500561, 13.036898, 8.919685], [12.416489, 16.352093, 10.672497], [24.288749, 13.464022, 18.06509], [25.818703, 15.544999, 16.119137], [23.172551, 15.855551, 14.274397], [23.791739, 8.909307, 18.094141], [25.334103, 11.030111, 16.197202], [22.730142, 11.361198, 14.319124], [20.129226, 11.618289, 18.111327], [21.658596, 13.74644, 16.212508], [19.02215, 14.009194, 14.347268], [19.617146, 7.070196, 18.050128], [21.182918, 9.217708, 16.210621], [18.589406, 9.505046, 14.323462], [19.045309, 2.580191, 17.96701], [20.653289, 4.691713, 16.117581], [18.075436, 5.011068, 14.221204], [16.40983, 14.294265, 18.10052], [17.966675, 16.417406, 16.214644], [15.363494, 16.657091, 14.293914], [15.930326, 9.740674, 18.089233], [17.497889, 11.883107, 16.241879], [14.912092, 12.139634, 14.325832], [15.419293, 5.249511, 18.018038], [17.001078, 7.369383, 16.165751], [14.398157, 7.643176, 14.273101], [14.885147, 0.830108, 17.995449], [16.450269, 2.890684, 16.063289], [13.80288, 3.192781, 14.210716], [12.257168, 12.44775, 18.06295], [13.819301, 14.565719, 16.180787], [11.238897, 14.859494, 14.234398], [11.766853, 7.951232, 18.082172], [13.332204, 10.042004, 16.18341], [10.746606, 10.347843, 14.250082], [11.202577, 3.499213, 18.061872], [12.791836, 5.571868, 16.151811], [10.172207, 5.875627, 14.269757], [20.597095, 16.163373, 18.081637], [12.242866, 1.110573, 16.149788], [9.593421, 1.381973, 14.287185], [8.144811, 10.700073, 18.078675], [9.684097, 12.776912, 16.135845], [26.861728, 13.127407, 14.263067], [7.605685, 6.201273, 18.091124], [9.168342, 8.28545, 16.179812], [6.58366, 8.639602, 14.284237], [7.017629, 1.701214, 18.072633], [8.59689, 3.793841, 16.171704], [6.003064, 4.105454, 14.241694], [3.446321, 4.384441, 18.037449], [5.020863, 6.51583, 16.174618], [22.238402, 6.848653, 14.28107], [12.768336, 17.011474, 18.017739], [4.445912, 1.97826, 16.130651], [1.862571, 2.268215, 14.208823], [28.427672, 15.2067, 17.998685], [0.294668, 0.163343, 16.086476], [17.489049, 0.48054, 14.178515]]}}, "notes_on_the_results": {"warnings": ["One barrier is too near zero for this method to settle the type of alignment.", "In this cell SbI₃ ripples by 0.4 Å from crest to trough, in r²SCAN+rVV10. The spacing is between the faces' mean heights, and the binding is against the sheets held in that shape."]}, "run_times": ["HSE06 bands of a free sheet in our DFT code, on 12×12 k-points (3 atoms): 80 s on 16 vCPUs (Intel Xeon).", "HSE06 bands of a free sheet with spin–orbit coupling in our DFT code, on 12×12 k-points (3 atoms): 552 s on 16 vCPUs (Intel Xeon).", "r²SCAN bands of a free sheet with spin–orbit coupling in our DFT code, on 24×24 k-points (3 atoms): 36 s on 16 vCPUs (Intel Xeon).", "relaxation in r²SCAN+rVV10, in our DFT code (113 atoms): 161 s on 32 vCPUs (AMD EPYC).", "single point in r²SCAN+rVV10, in our DFT code (113 atoms): 76 s on 32 vCPUs (AMD EPYC).", "single point in r²SCAN+rVV10, in our DFT code, 2 runs (56 to 57 atoms): 42 to 162 s each on 16 vCPUs (AMD EPYC, Intel Xeon)."]}